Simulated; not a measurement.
{"material": "amorphous Hf₃₉Si₃₈Zr₂₃ oxide", "family": "amorphous high-κ oxides", "design": {"base": "Hf", "second": "Si", "second_percent": 38, "third": "Zr", "third_percent": 23, "fourth": null, "fourth_percent": 0, "nitrogen": 0}, "nominal_atomic_percent": {"Hf": 13.0, "O": 66.67, "Si": 12.67, "Zr": 7.67}, "method": "One cell of this glass, which learned potentials quenched from the melt and DFT then relaxed. One cell's values scatter about the glass's. Springs kept the hot anions from pairing. So fast a quench leaves more disorder than a real glass has, and the composition may really crystallise or unmix. VASP then calculated the cells in r²SCAN+rVV10 at one k-point, without spin. A cell counts as relaxed if no force is over 0.15 eV/Å. A learned potential proposes how the ions follow a strain or a field, and directions in which it slides are pinned. That can leave one cell's modulus a fifth too high. The moduli are Voigt's averages, an upper bound. Neighbours are counted within 1.32 times the cation's usual distance to its three nearest anions, and their means are over the cations. The mean bond length averages each kind of bond's median. The formation energy is from the elements' crystals and molecules, whose runs had their own cutoff and k-meshes, with no correction. The electrons' responses are plain r²SCAN's. The spectrum is of independent electrons on a finer mesh, with the empty bands raised by HSE06's shift. Tauc's line is fitted where α is 30,000 to 200,000 per cm, and no gap is given where it ends well below the cells' lowest transitions. The index is at 633 nm, from ε∞ in a finite field, with that spectrum's dispersion.", "check_against_measurements": {"summary": "Against measurements on dense films and bulk glasses of oxides and oxynitrides, this method's mean error, and its root-mean-square error in a change, were: density 1% low and 5% (45 cases); Young's modulus 18% low and 21% (29 cases); index 1% high and 3% (34 cases); dielectric constant κ 3% low and 37% (76 cases); Tauc gap 13% low and 23% (31 cases, and 1 with no value). Over amorphous materials of all sorts, they were 1% high and 2% for 50 bond lengths, and 1% high and 13% for 53 coordination numbers. No formation energy or thermal conductivity was compared.", "properties": {"density": {"bar": "met", "least_change_taken_as_resolved": "12%"}, "Young's modulus": {"bar": "missed, with an error in a change of 21% (23% among films), against a bar of 11% and 64% for predicting no change", "least_change_taken_as_resolved": "26%"}, "refractive index": {"bar": "missed, with an error in a change of 4.1% among films, against a bar of 3.5% and 19% for predicting no change", "least_change_taken_as_resolved": "7%"}, "dielectric constant κ": {"bar": "missed, with an error in a change of 37% (45% among films), against a bar of 15% and 90% for predicting no change", "least_change_taken_as_resolved": "57%"}, "Tauc gap": {"bar": "missed, with an error in a change of 23%, against a bar of 9% and 39% for predicting no change", "least_change_taken_as_resolved": "26%"}, "mean bond length": {"bar": "missed, with an error in a change of 2.7% among films, against a bar of 2% and 22% for predicting no change", "least_change_taken_as_resolved": "4%"}, "mean coordination number": {"bar": "missed, with an error in a change of 13% (15% among films), against a bar of 10% and 69% for predicting no change", "least_change_taken_as_resolved": "17%"}}}, "atoms_in_the_cell": {"Hf": 13, "O": 64, "Si": 12, "Zr": 7}, "density_g_per_cm3": 5.779, "youngs_modulus_gpa": 111.799, "mean_coordination": 5.5, "mean_bond_length_angstrom": 1.98, "formation_energy_ev_per_atom": -3.391, "static_dielectric_constant": 11.634, "refractive_index": 1.88, "tauc_gap_ev": 5.786, "bulk_modulus_gpa": 93.457, "shear_modulus_gpa": 42.979, "electronic_dielectric_constant": 3.448, "hse06_gap_between_levels_at_gamma_ev": 5.822, "failures": [], "structure_from_the_learned_potential": {"cubic_cell_side_angstrom": 10.77, "positions_angstrom": {"Hf": [[1.941, 5.397, 10.275], [5.646, 6.912, 6.478], [9.359, 3.484, 7.089], [3.845, 3.624, 2.497], [4.376, 8.201, 3.867], [8.951, 2.477, 0.318], [1.001, 10.626, 10.675], [1.845, 0.325, 3.579], [2.435, 8.091, 8.401], [1.44, 0.327, 7.005], [6.582, 3.868, 4.237], [6.077, 9.145, 1.277], [1.496, 5.999, 2.701]], "O": [[1.439, 3.69, 9.5], [6.833, 2.003, 3.628], [7.993, 4.139, 5.677], [7.571, 9.157, 10.468], [3.487, 7.089, 10.388], [10.318, 0.263, 3.421], [2.528, 9.312, 10.26], [10.698, 4.393, 5.667], [2.118, 1.405, 5.504], [0.407, 2.381, 7.369], [1.521, 1.054, 8.978], [2.792, 5.031, 1.455], [5.898, 10.126, 7.983], [4.717, 3.183, 4.452], [1.262, 9.702, 5.197], [10.284, 5.448, 3.035], [8.173, 9.271, 2.099], [5.517, 10.59, 0.03], [5.631, 4.593, 2.534], [7.025, 2.248, 10.26], [10.678, 7.285, 4.887], [3.344, 1.699, 2.949], [1.687, 7.522, 1.376], [4.995, 0.744, 6.007], [2.402, 4.621, 3.935], [6.054, 10.457, 2.914], [3.216, 10.068, 7.377], [7.741, 6.967, 6.017], [0.316, 5.351, 0.789], [9.233, 8.191, 7.832], [0.673, 9.496, 8.37], [8.618, 4.303, 1.054], [7.957, 10.676, 5.074], [0.931, 2.457, 3.579], [3.091, 3.674, 6.907], [5.001, 2.863, 8.825], [6.137, 4.743, 10.504], [4.378, 7.502, 7.982], [10.306, 9.359, 0.293], [8.434, 0.526, 0.795], [8.173, 1.751, 7.178], [4.789, 6.447, 4.83], [7.76, 5.486, 3.564], [5.378, 5.048, 7.347], [4.029, 8.701, 1.738], [8.988, 10.609, 9.016], [5.979, 7.292, 0.347], [4.623, 2.853, 0.763], [9.138, 2.283, 2.52], [9.648, 3.069, 9.167], [0.075, 1.75, 10.747], [8.705, 6.758, 1.261], [6.045, 7.636, 2.842], [3.693, 4.978, 9.183], [10.021, 10.613, 6.709], [9.607, 1.99, 5.165], [2.328, 7.545, 3.939], [1.233, 6.724, 9.059], [5.113, 8.856, 5.785], [1.706, 10.672, 1.678], [1.983, 7.586, 6.549], [9.208, 5.519, 7.56], [6.97, 6.931, 8.398], [3.603, 10.135, 4.001]], "Si": [[1.305, 8.059, 5.187], [8.798, 9.665, 0.63], [4.237, 4.036, 7.955], [8.351, 6.874, 7.572], [8.822, 0.814, 6.057], [0.516, 2.44, 9.145], [5.632, 3.175, 10.332], [4.783, 10.144, 6.81], [10.232, 1.875, 3.62], [9.646, 5.489, 1.48], [2.928, 8.231, 0.662], [9.836, 9.64, 8.08]], "Zr": [[4.928, 1.044, 4.069], [6.892, 0.159, 9.474], [9.254, 5.78, 4.919], [5.289, 6.359, 9.503], [1.739, 3.454, 5.456], [8.028, 0.324, 3.103], [6.833, 6.041, 1.73]]}}, "structure_relaxed_by_dft": {"cubic_cell_side_angstrom": 10.747, "positions_angstrom": {"Hf": [[1.943, 5.397, 10.257], [5.661, 6.904, 6.459], [9.33, 3.478, 7.077], [3.809, 3.624, 2.486], [4.396, 8.195, 3.856], [8.937, 2.464, 0.321], [1.014, 10.6, 10.634], [1.826, 0.327, 3.559], [2.442, 8.08, 8.383], [1.442, 0.339, 6.988], [6.522, 3.884, 4.261], [6.07, 9.129, 1.269], [1.47, 6.014, 2.713]], "O": [[1.44, 3.686, 9.489], [6.806, 2.009, 3.661], [7.972, 4.139, 5.67], [7.56, 9.142, 10.45], [3.475, 7.073, 10.368], [10.288, 0.277, 3.408], [2.55, 9.302, 10.222], [10.656, 4.383, 5.653], [2.121, 1.402, 5.483], [0.415, 2.377, 7.344], [1.544, 1.061, 8.951], [2.774, 5.051, 1.462], [5.897, 10.077, 7.966], [4.658, 3.177, 4.449], [1.246, 9.689, 5.173], [10.243, 5.398, 3.006], [8.159, 9.247, 2.116], [5.503, 10.58, 0.021], [5.602, 4.565, 2.527], [7.007, 2.237, 10.266], [10.691, 7.252, 4.792], [3.306, 1.7, 2.935], [1.673, 7.517, 1.372], [4.984, 0.755, 6.006], [2.379, 4.631, 3.927], [6.027, 10.429, 2.915], [3.212, 10.036, 7.355], [7.764, 6.944, 6.008], [0.307, 5.353, 0.763], [9.235, 8.167, 7.82], [0.688, 9.49, 8.37], [8.578, 4.301, 1.019], [7.926, 10.621, 5.081], [0.917, 2.468, 3.574], [3.081, 3.654, 6.903], [5.007, 2.846, 8.799], [6.117, 4.729, 10.484], [4.371, 7.477, 7.952], [10.302, 9.324, 0.294], [8.442, 0.516, 0.814], [8.131, 1.737, 7.177], [4.818, 6.422, 4.806], [7.727, 5.455, 3.546], [5.379, 5.027, 7.304], [4.03, 8.683, 1.734], [8.986, 10.594, 9.013], [5.966, 7.281, 0.343], [4.584, 2.843, 0.757], [9.099, 2.307, 2.514], [9.627, 3.034, 9.146], [0.089, 1.739, 10.73], [8.676, 6.755, 1.26], [6.045, 7.613, 2.822], [3.695, 4.966, 9.159], [10.001, 10.585, 6.699], [9.572, 1.976, 5.163], [2.364, 7.544, 3.928], [1.227, 6.725, 9.041], [5.113, 8.836, 5.769], [1.715, 10.613, 1.665], [1.957, 7.583, 6.534], [9.179, 5.478, 7.615], [6.952, 6.927, 8.375], [3.587, 10.118, 4.0]], "Si": [[1.315, 8.05, 5.154], [8.796, 9.627, 0.646], [4.241, 4.022, 7.931], [8.349, 6.848, 7.577], [8.785, 0.797, 6.057], [0.524, 2.433, 9.126], [5.613, 3.161, 10.317], [4.778, 10.123, 6.797], [10.192, 1.892, 3.612], [9.617, 5.476, 1.451], [2.92, 8.226, 0.663], [9.828, 9.618, 8.075]], "Zr": [[4.895, 1.048, 4.064], [6.884, 0.164, 9.447], [9.236, 5.761, 4.874], [5.277, 6.353, 9.482], [1.736, 3.448, 5.442], [7.997, 0.318, 3.114], [6.809, 6.004, 1.707]]}}, "run_times": ["melt and quench on the learned potential PET-MAD-S 1.6 (with VASP's single points, to correct its pressure), 6 runs (96 to 102 atoms): 6,240 to 8,439 s each on 4 vCPUs (AMD EPYC).", "r²SCAN+rVV10 relaxation in VASP, 6 runs (96 to 102 atoms): 288 to 3,905 s each on 16 vCPUs (AMD EPYC, Intel Xeon).", "r²SCAN response to a field in VASP, 4 runs (96 to 102 atoms): 1,458 to 2,022 s each on 16 vCPUs (AMD EPYC, Intel Xeon).", "r²SCAN+rVV10 force constants in VASP, 4 runs (96 to 102 atoms): 448 to 1,258 s each on 16 vCPUs (AMD EPYC, Intel Xeon).", "r²SCAN+rVV10 elastic constants in VASP, 6 runs (96 to 102 atoms): 893 to 2,011 s each on 16 vCPUs (AMD EPYC, Intel Xeon).", "HSE06 levels in VASP, 4 runs (96 to 102 atoms): 255 to 312 s each on 16 vCPUs (AMD EPYC).", "r²SCAN optical spectrum in VASP, 4 runs (96 to 102 atoms): 522 to 789 s each on 16 vCPUs (AMD EPYC, Intel Xeon)."]}